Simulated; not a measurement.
{"material": "amorphous In₂Si₂O₇ on GaSb", "family": "amorphous insulators on silicon, germanium and other cubic channels", "design": {"channel": "GaSb", "host": "Si", "guest": "In", "share": 0.5, "nitrogen": 0}, "what": "one periodic stack of amorphous In₂Si₂O₇ and GaSb(001), with two interfaces", "formula": "Ga48In32O124Sb40Si32", "method": "A stack is periodic, with two abrupt interfaces on GaSb(001), and has no native oxide, interlayer, hydrogen or fixed charge. Both of the channel's faces end in Ga. The insulator has just enough extra anions to take the electrons of the faces' cut bonds. The insulator was melted and quenched between the faces by the learned potential PET-MAD, with every mass set to 25 u, under restraints that keep the channel whole, its back bonds free of anions, the anions apart and the film unpolarised. Then r²SCAN relaxed it for up to about eight steps at one k-point, with the channel's inner planes held, and lined up the two sides by the potentials at their atoms. The insulator's edges are medians over 6 cells of the glass alone, which PET-MAD quenched and r²SCAN relaxed. They are from PBE0 with 1/ε∞ of exact exchange, in one snapshot of PET-MAD's zero-point and 300 K vibrations. The channel's edges are HSE06's at r²SCAN's lattice, with the valence edge raised as spin–orbit coupling raises r²SCAN's. The code is our DFT code, but for the channel's lattice and spin–orbit shift and the glass's ε∞, which are VASP's.", "check_against_measurements": {"summary": "This method failed its check, against internal photoemission from one group on 12 channels and photoemission from seven groups on silicon. Between channels, a change in the insulator's conduction edge over the channel's valence edge was 0.68 eV off (root mean square), where 0.5 was allowed and predicting no change gives 0.70. A change of insulator was 0.69 eV off for electrons, against 0.64, and 0.87 for holes, against 0.92. Without silica, both were about twice as far off as predicting no change. Against internal photoemission, the conduction edges of insulators other than silica lay 0.5 eV too low on silicon, on average, and 0.5 eV too high on germanium. Barriers for holes were 0.7 eV too high on average, and Al₂O₃'s and HfO₂'s on silicon 0.9 to 2.3 eV too high. Nine of the alloy channels weren't compared, SiGe among them. The channel's gap, which the barrier for electrons subtracts, is unchecked, as are the density, the permittivity and the bonds.", "properties": {}}, "caveats": ["The potential feels no long-range field, and it sets where the ions near the interface end up, and so the interface's dipole. Melting eight pairs again in r²SCAN moved their mean barriers by up to 0.7 eV, and the standard errors leave that out.", "A stack has a gap if r²SCAN gives it over 0.3 eV at its one k-point. The others are averaged in, and the mean is unsound if they are the majority.", "By our own rule, a cell is partly crystallised if its cations' strongest Bragg peak is over half a perfect crystal's. Glassy ones have 0.15 to 0.4 of it, and some lie between.", "The hybrid's gaps of these glasses can miss those of real films by about 2 eV either way. Silica's is 9.9 eV against a measured 8.9 (Afanas'ev and Stesmans, 2000)."], "this_stack": {"electron_barrier_ev": null, "hole_barrier_ev": null, "r2scan_gap_at_one_k_point_ev": 0.147}, "mean_of_all_stacks": {"electron_barrier_ev": null, "hole_barrier_ev": null, "percent_with_a_gap": 0.0}, "partly_crystallised": false, "strongest_bragg_peak_of_the_cations": 0.125, "mean_atom_of_the_channel_faces": {"bonds_to_insulator_anions": 2.188, "bonds_to_insulator_cations": 0.062, "bonds_along_the_face": 0.0, "share_with_under_four_bonds": 0.188}, "largest_force_left_ev_angstrom": 0.154, "quench_ps": 13.8, "structure_from_learned_potential": {"lattice_angstrom": [[12.272, 0.0, 0.0], [0.0, 12.272, 0.0], [0.0, 0.0, 34.477]], "sites_fractional": [["Ga", 0.023, 0.0167, 0.4366], ["Ga", 0.2032, 0.2194, 0.4455], ["Ga", 0.8671, 0.4312, 0.4915], ["Ga", 0.2823, 0.7671, 0.4458], ["Ga", 0.4786, 0.9766, 0.454], ["Ga", 0.7744, 0.2423, 0.4452], ["Ga", 0.4701, 0.5053, 0.4564], ["Ga", 0.7952, 0.754, 0.4448], ["Sb", 0.1017, 0.4061, 0.4042], ["Sb", 0.3765, 0.1296, 0.4047], ["Sb", 0.128, 0.8612, 0.3994], ["Sb", 0.386, 0.6288, 0.3993], ["Sb", 0.6251, 0.376, 0.408], ["Sb", 0.8884, 0.1324, 0.3933], ["Sb", 0.6323, 0.8744, 0.4055], ["Sb", 0.8976, 0.604, 0.3994], ["Ga", 0.0145, 0.2671, 0.3545], ["Ga", 0.2514, 0.0, 0.359], ["Ga", 0.9981, 0.7445, 0.3553], ["Ga", 0.2478, 0.5002, 0.3582], ["Ga", 0.506, 0.2551, 0.3596], ["Ga", 0.7491, 0.0007, 0.3573], ["Ga", 0.5106, 0.7566, 0.3568], ["Ga", 0.7462, 0.4973, 0.3591], ["Sb", 0.125, 0.125, 0.3115], ["Sb", 0.375, 0.375, 0.3115], ["Sb", 0.125, 0.625, 0.3115], ["Sb", 0.375, 0.875, 0.3115], ["Sb", 0.625, 0.125, 0.3115], ["Sb", 0.875, 0.375, 0.3115], ["Sb", 0.625, 0.625, 0.3115], ["Sb", 0.875, 0.875, 0.3115], ["Ga", 0.0, 0.0, 0.267], ["Ga", 0.25, 0.25, 0.267], ["Ga", 0.0, 0.5, 0.267], ["Ga", 0.25, 0.75, 0.267], ["Ga", 0.5, 0.0, 0.267], ["Ga", 0.75, 0.25, 0.267], ["Ga", 0.5, 0.5, 0.267], ["Ga", 0.75, 0.75, 0.267], ["Sb", 0.125, 0.375, 0.2225], ["Sb", 0.375, 0.125, 0.2225], ["Sb", 0.125, 0.875, 0.2225], ["Sb", 0.375, 0.625, 0.2225], ["Sb", 0.625, 0.375, 0.2225], ["Sb", 0.875, 0.125, 0.2225], ["Sb", 0.625, 0.875, 0.2225], ["Sb", 0.875, 0.625, 0.2225], ["Ga", 0.0, 0.25, 0.178], ["Ga", 0.25, 0.0, 0.178], ["Ga", 0.0, 0.75, 0.178], ["Ga", 0.25, 0.5, 0.178], ["Ga", 0.5, 0.25, 0.178], ["Ga", 0.75, 0.0, 0.178], ["Ga", 0.5, 0.75, 0.178], ["Ga", 0.75, 0.5, 0.178], ["Sb", 0.125, 0.125, 0.1335], ["Sb", 0.375, 0.375, 0.1335], ["Sb", 0.125, 0.625, 0.1335], ["Sb", 0.375, 0.875, 0.1335], ["Sb", 0.625, 0.125, 0.1335], ["Sb", 0.875, 0.375, 0.1335], ["Sb", 0.625, 0.625, 0.1335], ["Sb", 0.875, 0.875, 0.1335], ["Ga", 0.9999, 0.0016, 0.0891], ["Ga", 0.2525, 0.2509, 0.0844], ["Ga", 0.0043, 0.5016, 0.0855], ["Ga", 0.2477, 0.7495, 0.0866], ["Ga", 0.5002, 0.9961, 0.0877], ["Ga", 0.7582, 0.2428, 0.0905], ["Ga", 0.497, 0.5007, 0.0886], ["Ga", 0.7642, 0.7369, 0.0891], ["Sb", 0.1172, 0.3693, 0.0384], ["Sb", 0.3799, 0.1187, 0.0409], ["Sb", 0.1241, 0.8865, 0.041], ["Sb", 0.369, 0.6209, 0.0418], ["Sb", 0.6284, 0.3678, 0.0513], ["Sb", 0.8649, 0.1077, 0.0453], ["Sb", 0.631, 0.8593, 0.0491], ["Sb", 0.8957, 0.6382, 0.04], ["Ga", 0.0029, 0.2048, 0.9992], ["Ga", 0.2219, 0.034, 0.9938], ["Ga", 0.9745, 0.8416, 0.9866], ["Ga", 0.2646, 0.4761, 0.9948], ["Ga", 0.5532, 0.2103, 0.0063], ["Ga", 0.7262, 0.979, 0.9961], ["Ga", 0.4991, 0.7525, 0.002], ["Ga", 0.7772, 0.477, 0.0133], ["O", 0.2275, 0.8494, 0.6432], ["In", 0.1975, 0.3818, 0.5775], ["O", 0.5678, 0.3101, 0.7652], ["Si", 0.5247, 0.5856, 0.8182], ["O", 0.6163, 0.7363, 0.6171], ["Si", 0.8655, 0.8784, 0.7772], ["O", 0.179, 0.5825, 0.7029], ["In", 0.6707, 0.1097, 0.6706], ["O", 0.377, 0.3842, 0.985], ["O", 0.5542, 0.0101, 0.4996], ["Si", 0.852, 0.337, 0.9474], ["Si", 0.7692, 0.1928, 0.5742], ["O", 0.481, 0.0544, 0.9301], ["In", 0.8762, 0.1387, 0.7522], ["In", 0.8432, 0.5521, 0.8904], ["O", 0.7791, 0.7679, 0.6672], ["O", 0.7353, 0.3016, 0.9293], ["O", 0.9279, 0.1976, 0.8688], ["In", 0.6319, 0.3971, 0.8913], ["O", 0.1458, 0.1422, 0.6629], ["O", 0.1372, 0.8591, 0.513], ["Si", 0.2304, 0.8119, 0.7535], ["O", 0.5822, 0.5908, 0.6725], ["Si", 0.7433, 0.768, 0.6202], ["O", 0.343, 0.9791, 0.8628], ["O", 0.0836, 0.3853, 0.8395], ["O", 0.8153, 0.6653, 0.8442], ["O", 0.7632, 0.9828, 0.5132], ["Si", 0.0249, 0.9049, 0.9016], ["O", 0.728, 0.6916, 0.486], ["O", 0.852, 0.356, 0.9941], ["O", 0.1162, 0.4048, 0.6324], ["In", 0.3217, 0.6885, 0.8301], ["O", 0.6332, 0.7844, 0.7254], ["O", 0.2138, 0.7158, 0.7855], ["O", 0.9633, 0.0428, 0.487], ["Si", 0.6694, 0.0751, 0.5046], ["O", 0.3103, 0.042, 0.6992], ["In", 0.2408, 0.0116, 0.6446], ["In", 0.9656, 0.3571, 0.6059], ["Si", 0.0503, 0.8118, 0.5424], ["O", 0.8628, 0.4605, 0.6394], ["In", 0.4196, 0.6005, 0.9177], ["In", 0.1797, 0.1249, 0.7292], ["O", 0.7421, 0.1255, 0.6146], ["Si", 0.6328, 0.4209, 0.7749], ["O", 0.1284, 0.8862, 0.8714], ["O", 0.5959, 0.5107, 0.7429], ["In", 0.5094, 0.9076, 0.8547], ["O", 0.7654, 0.4121, 0.7764], ["O", 0.9105, 0.44, 0.9279], ["O", 0.1956, 0.4636, 0.7771], ["O", 0.3531, 0.3182, 0.7877], ["Si", 0.7335, 0.8447, 0.7045], ["In", 0.4771, 0.9602, 0.5655], ["Si", 0.9097, 0.1266, 0.9079], ["O", 0.9465, 0.2375, 0.6521], ["O", 0.3484, 0.4447, 0.7245], ["O", 0.3488, 0.4849, 0.4875], ["O", 0.0233, 0.6872, 0.5321], ["In", 0.4994, 0.8301, 0.7547], ["O", 0.9638, 0.404, 0.715], ["O", 0.5058, 0.1088, 0.6733], ["O", 0.1613, 0.0702, 0.4509], ["O", 0.6374, 0.9207, 0.949], ["Si", 0.0342, 0.5555, 0.5329], ["O", 0.7912, 0.0668, 0.9121], ["O", 0.2391, 0.6728, 0.4831], ["In", 0.8291, 0.3382, 0.6842], ["In", 0.8269, 0.2962, 0.8281], ["O", 0.1547, 0.0946, 0.5435], ["In", 0.7711, 0.8683, 0.9141], ["O", 0.5785, 0.4642, 0.8165], ["In", 0.3268, 0.6022, 0.7371], ["O", 0.3305, 0.468, 0.5976], ["O", 0.1966, 0.3006, 0.7283], ["O", 0.4247, 0.603, 0.7876], ["O", 0.7774, 0.5611, 0.7098], ["O", 0.4756, 0.4372, 0.9179], ["O", 0.7657, 0.5052, 0.5266], ["O", 0.2597, 0.9967, 0.9433], ["O", 0.6595, 0.1146, 0.9866], ["In", 0.1197, 0.415, 0.6902], ["Si", 0.4223, 0.3369, 0.9442], ["O", 0.7745, 0.4225, 0.8593], ["Si", 0.2775, 0.1301, 0.5585], ["O", 0.3513, 0.6274, 0.5471], ["In", 0.9786, 0.7203, 0.8368], ["Si", 0.5609, 0.6184, 0.6266], ["In", 0.2774, 0.8686, 0.9063], ["O", 0.67, 0.3923, 0.6825], ["O", 0.1366, 0.7915, 0.7207], ["O", 0.0071, 0.1117, 0.7133], ["O", 0.8689, 0.2848, 0.4858], ["O", 0.9757, 0.8158, 0.7908], ["O", 0.9384, 0.8907, 0.5409], ["O", 0.5418, 0.6733, 0.9546], ["O", 0.2221, 0.659, 0.6065], ["In", 0.4753, 0.3351, 0.596], ["O", 0.9913, 0.507, 0.4923], ["O", 0.1264, 0.1412, 0.9839], ["O", 0.4323, 0.6415, 0.6203], ["O", 0.6089, 0.5231, 0.5995], ["O", 0.3544, 0.0741, 0.5246], ["O", 0.8477, 0.9096, 0.9717], ["O", 0.1543, 0.1301, 0.7874], ["In", 0.153, 0.5879, 0.9025], ["O", 0.9442, 0.2524, 0.7894], ["O", 0.917, 0.8531, 0.8811], ["O", 0.1249, 0.2765, 0.4831], ["O", 0.2872, 0.7048, 0.8927], ["Si", 0.6011, 0.1567, 0.8375], ["O", 0.3473, 0.7711, 0.7318], ["O", 0.6626, 0.813, 0.8682], ["O", 0.4123, 0.1816, 0.7384], ["Si", 0.1164, 0.4896, 0.8148], ["O", 0.3167, 0.0617, 0.5968], ["O", 0.585, 0.2389, 0.8753], ["In", 0.6375, 0.1438, 0.9251], ["O", 0.6894, 0.5312, 0.9756], ["O", 0.7069, 0.1889, 0.8132], ["O", 0.8187, 0.6623, 0.6083], ["O", 0.0065, 0.5581, 0.7999], ["O", 0.0021, 0.0323, 0.9121], ["O", 0.8751, 0.0058, 0.7849], ["O", 0.9749, 0.6374, 0.7145], ["O", 0.7658, 0.8774, 0.5979], ["O", 0.488, 0.1631, 0.8118], ["O", 0.1925, 0.5671, 0.8432], ["Si", 0.2808, 0.5772, 0.5108], ["O", 0.5723, 0.5425, 0.4915], ["O", 0.1819, 0.1311, 0.8646], ["O", 0.4577, 0.848, 0.9094], ["O", 0.885, 0.8618, 0.4644], ["Si", 0.0915, 0.683, 0.7001], ["Si", 0.5035, 0.9292, 0.9439], ["Si", 0.883, 0.9426, 0.5011], ["Si", 0.4379, 0.0741, 0.7114], ["Si", 0.1525, 0.762, 0.6222], ["O", 0.0634, 0.7097, 0.6541], ["Si", 0.6675, 0.6235, 0.9441], ["O", 0.7951, 0.3207, 0.5813], ["O", 0.2329, 0.9326, 0.7701], ["O", 0.9696, 0.5067, 0.5698], ["O", 0.7741, 0.1923, 0.7086], ["In", 0.2302, 0.9865, 0.4983], ["O", 0.9819, 0.0207, 0.6411], ["O", 0.6065, 0.039, 0.8582], ["Si", 0.6544, 0.5122, 0.7003], ["O", 0.0015, 0.6278, 0.8861], ["O", 0.7673, 0.7072, 0.9381], ["O", 0.928, 0.2188, 0.9453], ["O", 0.4434, 0.8815, 0.9824], ["O", 0.3339, 0.2724, 0.9193], ["O", 0.6203, 0.6736, 0.811], ["Si", 0.2773, 0.3761, 0.7552], ["O", 0.0566, 0.8367, 0.9411], ["In", 0.8746, 0.9963, 0.5981], ["O", 0.3042, 0.2575, 0.5652], ["In", 0.7726, 0.5016, 0.5863], ["In", 0.0729, 0.2209, 0.8308], ["O", 0.0812, 0.8189, 0.5882], ["O", 0.2612, 0.5454, 0.9449], ["O", 0.6608, 0.5635, 0.9017], ["O", 0.3545, 0.8907, 0.467], ["O", 0.4594, 0.6068, 0.8587], ["In", 0.0188, 0.1907, 0.519], ["O", 0.0589, 0.2978, 0.5627], ["O", 0.1699, 0.5225, 0.534], ["O", 0.8413, 0.849, 0.732], ["Si", 0.7007, 0.5637, 0.4896], ["Si", 0.3345, 0.5994, 0.593], ["O", 0.6749, 0.1596, 0.5419], ["In", 0.88, 0.6188, 0.6641], ["O", 0.5267, 0.2616, 0.9564], ["O", 0.7592, 0.8315, 0.801], ["Si", 0.4589, 0.243, 0.776], ["In", 0.2115, 0.0061, 0.824], ["O", 0.7124, 0.9578, 0.6841], ["O", 0.4949, 0.9872, 0.7388], ["O", 0.4376, 0.8191, 0.8115], ["Si", 0.0123, 0.1281, 0.6656], ["O", 0.7661, 0.4916, 0.4563], ["Si", 0.7148, 0.7452, 0.8321], ["In", 0.3156, 0.1175, 0.9029], ["O", 0.6873, 0.1358, 0.4642], ["O", 0.8853, 0.1325, 0.5607], ["In", 0.8972, 0.5147, 0.7542]]}, "structure_after_r2scan": {"lattice_angstrom": [[12.272, 0.0, 0.0], [0.0, 12.272, 0.0], [0.0, 0.0, 34.477]], "sites_fractional": [["Ga", 0.0187, 0.0132, 0.4374], ["Ga", 0.2128, 0.195, 0.448], ["Ga", 0.8497, 0.4323, 0.4918], ["Ga", 0.2767, 0.7661, 0.4449], ["Ga", 0.4768, 0.9693, 0.4549], ["Ga", 0.7702, 0.2392, 0.445], ["Ga", 0.4511, 0.517, 0.4594], ["Ga", 0.7913, 0.7538, 0.4455], ["Sb", 0.0813, 0.4231, 0.4102], ["Sb", 0.3789, 0.1241, 0.4048], ["Sb", 0.1261, 0.8603, 0.3982], ["Sb", 0.3787, 0.6254, 0.3979], ["Sb", 0.6247, 0.3749, 0.4072], ["Sb", 0.8878, 0.1319, 0.3933], ["Sb", 0.631, 0.872, 0.406], ["Sb", 0.8948, 0.6072, 0.399], ["Ga", 0.0154, 0.2724, 0.3569], ["Ga", 0.2503, 0.9992, 0.3584], ["Ga", 0.996, 0.7437, 0.3541], ["Ga", 0.2357, 0.4925, 0.359], ["Ga", 0.506, 0.2565, 0.359], ["Ga", 0.7475, 0.0, 0.3577], ["Ga", 0.5095, 0.7548, 0.3573], ["Ga", 0.745, 0.4965, 0.3588], ["Sb", 0.125, 0.125, 0.3115], ["Sb", 0.375, 0.375, 0.3115], ["Sb", 0.125, 0.625, 0.3115], ["Sb", 0.375, 0.875, 0.3115], ["Sb", 0.625, 0.125, 0.3115], ["Sb", 0.875, 0.375, 0.3115], ["Sb", 0.625, 0.625, 0.3115], ["Sb", 0.875, 0.875, 0.3115], ["Ga", 0.0, 0.0, 0.267], ["Ga", 0.25, 0.25, 0.267], ["Ga", 0.0, 0.5, 0.267], ["Ga", 0.25, 0.75, 0.267], ["Ga", 0.5, 0.0, 0.267], ["Ga", 0.75, 0.25, 0.267], ["Ga", 0.5, 0.5, 0.267], ["Ga", 0.75, 0.75, 0.267], ["Sb", 0.125, 0.375, 0.2225], ["Sb", 0.375, 0.125, 0.2225], ["Sb", 0.125, 0.875, 0.2225], ["Sb", 0.375, 0.625, 0.2225], ["Sb", 0.625, 0.375, 0.2225], ["Sb", 0.875, 0.125, 0.2225], ["Sb", 0.625, 0.875, 0.2225], ["Sb", 0.875, 0.625, 0.2225], ["Ga", 0.0, 0.25, 0.178], ["Ga", 0.25, 0.0, 0.178], ["Ga", 0.0, 0.75, 0.178], ["Ga", 0.25, 0.5, 0.178], ["Ga", 0.5, 0.25, 0.178], ["Ga", 0.75, 0.0, 0.178], ["Ga", 0.5, 0.75, 0.178], ["Ga", 0.75, 0.5, 0.178], ["Sb", 0.125, 0.125, 0.1335], ["Sb", 0.375, 0.375, 0.1335], ["Sb", 0.125, 0.625, 0.1335], ["Sb", 0.375, 0.875, 0.1335], ["Sb", 0.625, 0.125, 0.1335], ["Sb", 0.875, 0.375, 0.1335], ["Sb", 0.625, 0.625, 0.1335], ["Sb", 0.875, 0.875, 0.1335], ["Ga", 0.9973, 0.0032, 0.0893], ["Ga", 0.2505, 0.2537, 0.0851], ["Ga", 0.0009, 0.5062, 0.086], ["Ga", 0.2437, 0.7537, 0.0868], ["Ga", 0.4962, 0.9993, 0.088], ["Ga", 0.7533, 0.2472, 0.091], ["Ga", 0.4939, 0.5037, 0.0891], ["Ga", 0.7607, 0.7412, 0.0891], ["Sb", 0.1149, 0.3744, 0.0391], ["Sb", 0.3766, 0.123, 0.0404], ["Sb", 0.1195, 0.889, 0.0404], ["Sb", 0.366, 0.6249, 0.0421], ["Sb", 0.6252, 0.3727, 0.051], ["Sb", 0.8633, 0.1143, 0.0454], ["Sb", 0.6282, 0.865, 0.0489], ["Sb", 0.8923, 0.6434, 0.0388], ["Ga", 0.003, 0.2147, 0.0009], ["Ga", 0.2149, 0.0392, 0.9954], ["Ga", 0.9654, 0.8389, 0.9878], ["Ga", 0.26, 0.4832, 0.9959], ["Ga", 0.548, 0.2176, 0.0063], ["Ga", 0.7262, 0.9901, 0.9984], ["Ga", 0.4944, 0.7586, 0.0033], ["Ga", 0.7728, 0.4818, 0.0133], ["O", 0.2096, 0.8557, 0.6437], ["In", 0.1918, 0.3843, 0.5777], ["O", 0.5576, 0.3168, 0.7666], ["Si", 0.5168, 0.5941, 0.8191], ["O", 0.6097, 0.7423, 0.617], ["Si", 0.8602, 0.8816, 0.7781], ["O", 0.1653, 0.5854, 0.7045], ["In", 0.6612, 0.1125, 0.6702], ["O", 0.3677, 0.3862, 0.9856], ["O", 0.5482, 0.0092, 0.5008], ["Si", 0.8467, 0.3396, 0.948], ["Si", 0.7626, 0.1955, 0.5742], ["O", 0.4695, 0.0588, 0.9311], ["In", 0.8631, 0.1437, 0.753], ["In", 0.8349, 0.5545, 0.8909], ["O", 0.7689, 0.7713, 0.6687], ["O", 0.7289, 0.3049, 0.9306], ["O", 0.9178, 0.1995, 0.8691], ["In", 0.625, 0.4014, 0.8949], ["O", 0.1372, 0.1511, 0.6643], ["O", 0.1348, 0.8521, 0.5188], ["Si", 0.2223, 0.815, 0.7536], ["O", 0.5723, 0.5949, 0.6714], ["Si", 0.7366, 0.7737, 0.6216], ["O", 0.3324, 0.9852, 0.8643], ["O", 0.0748, 0.3894, 0.8408], ["O", 0.8055, 0.671, 0.8457], ["O", 0.7579, 0.9861, 0.5134], ["Si", 0.0161, 0.9094, 0.9028], ["O", 0.7174, 0.6955, 0.4861], ["O", 0.8493, 0.3608, 0.9945], ["O", 0.1085, 0.404, 0.6318], ["In", 0.3122, 0.694, 0.8311], ["O", 0.6235, 0.7877, 0.7267], ["O", 0.2108, 0.7109, 0.7832], ["O", 0.9569, 0.0451, 0.4871], ["Si", 0.6627, 0.0764, 0.5048], ["O", 0.2993, 0.0455, 0.7007], ["In", 0.2285, 0.0174, 0.646], ["In", 0.9575, 0.3574, 0.6046], ["Si", 0.0372, 0.8088, 0.5442], ["O", 0.8573, 0.4637, 0.6395], ["In", 0.412, 0.6069, 0.9188], ["In", 0.1682, 0.1324, 0.73], ["O", 0.7352, 0.129, 0.6147], ["Si", 0.6227, 0.4285, 0.7749], ["O", 0.1185, 0.8911, 0.8719], ["O", 0.5854, 0.5139, 0.7415], ["In", 0.4984, 0.9138, 0.8564], ["O", 0.7551, 0.4174, 0.7763], ["O", 0.9042, 0.442, 0.9274], ["O", 0.1854, 0.4674, 0.7784], ["O", 0.3427, 0.3215, 0.7882], ["Si", 0.7246, 0.8482, 0.7062], ["In", 0.4691, 0.9701, 0.5659], ["Si", 0.9018, 0.1306, 0.909], ["O", 0.9369, 0.242, 0.6515], ["O", 0.3382, 0.4517, 0.7258], ["O", 0.3343, 0.4897, 0.4914], ["O", 0.0013, 0.6886, 0.5308], ["In", 0.4892, 0.8324, 0.7563], ["O", 0.9548, 0.4083, 0.715], ["O", 0.496, 0.1086, 0.6741], ["O", 0.1613, 0.0526, 0.4529], ["O", 0.6276, 0.9283, 0.9494], ["Si", 0.0174, 0.5573, 0.5327], ["O", 0.7833, 0.0708, 0.9131], ["O", 0.2212, 0.6719, 0.4804], ["In", 0.8193, 0.3438, 0.684], ["In", 0.8158, 0.2987, 0.8295], ["O", 0.1468, 0.1001, 0.5404], ["In", 0.7622, 0.8753, 0.9159], ["O", 0.5711, 0.4739, 0.8162], ["In", 0.3132, 0.6083, 0.7394], ["O", 0.3241, 0.4756, 0.5952], ["O", 0.1869, 0.3068, 0.7287], ["O", 0.4187, 0.6122, 0.7879], ["O", 0.7676, 0.56, 0.7088], ["O", 0.4674, 0.4436, 0.919], ["O", 0.7514, 0.5085, 0.5271], ["O", 0.2488, 0.0013, 0.9445], ["O", 0.6525, 0.1206, 0.9866], ["In", 0.1098, 0.4186, 0.69], ["Si", 0.4139, 0.342, 0.9447], ["O", 0.7638, 0.4263, 0.8599], ["Si", 0.2674, 0.1333, 0.558], ["O", 0.3289, 0.6429, 0.5472], ["In", 0.9681, 0.7281, 0.8395], ["Si", 0.5528, 0.6253, 0.6258], ["In", 0.2676, 0.8739, 0.9078], ["O", 0.6586, 0.3954, 0.6803], ["O", 0.126, 0.796, 0.7217], ["O", 0.9952, 0.1187, 0.7135], ["O", 0.8599, 0.2855, 0.4865], ["O", 0.9693, 0.8174, 0.7919], ["O", 0.9314, 0.8951, 0.5416], ["O", 0.5352, 0.6776, 0.9554], ["O", 0.2127, 0.6611, 0.6107], ["In", 0.4781, 0.354, 0.5944], ["O", 0.9764, 0.5045, 0.4926], ["O", 0.1239, 0.1492, 0.984], ["O", 0.4252, 0.6491, 0.618], ["O", 0.601, 0.5286, 0.599], ["O", 0.3479, 0.073, 0.5258], ["O", 0.8418, 0.9145, 0.9727], ["O", 0.1452, 0.1343, 0.7881], ["In", 0.1448, 0.5933, 0.9037], ["O", 0.9333, 0.2573, 0.7901], ["O", 0.9079, 0.8588, 0.8821], ["O", 0.1116, 0.2684, 0.4728], ["O", 0.2765, 0.7112, 0.8932], ["Si", 0.5937, 0.1616, 0.8376], ["O", 0.3384, 0.7777, 0.7309], ["O", 0.6537, 0.8213, 0.8693], ["O", 0.4048, 0.1855, 0.7389], ["Si", 0.106, 0.4942, 0.8161], ["O", 0.2993, 0.0651, 0.597], ["O", 0.5831, 0.2451, 0.875], ["In", 0.6273, 0.1444, 0.9252], ["O", 0.6845, 0.5338, 0.975], ["O", 0.6996, 0.1886, 0.8122], ["O", 0.8108, 0.6675, 0.6094], ["O", 0.9961, 0.5607, 0.801], ["O", 0.9942, 0.0366, 0.9133], ["O", 0.8737, 0.0092, 0.7845], ["O", 0.9613, 0.643, 0.7173], ["O", 0.7613, 0.8839, 0.6001], ["O", 0.48, 0.168, 0.8123], ["O", 0.1815, 0.5734, 0.8441], ["Si", 0.2618, 0.5847, 0.5115], ["O", 0.5594, 0.547, 0.4924], ["O", 0.1702, 0.1369, 0.8657], ["O", 0.4478, 0.852, 0.9107], ["O", 0.8812, 0.8618, 0.4655], ["Si", 0.0784, 0.6864, 0.7026], ["Si", 0.4943, 0.934, 0.9451], ["Si", 0.8771, 0.9452, 0.5013], ["Si", 0.4279, 0.0763, 0.7125], ["Si", 0.1382, 0.7629, 0.6244], ["O", 0.0499, 0.7105, 0.6564], ["Si", 0.6608, 0.6291, 0.9447], ["O", 0.7875, 0.3242, 0.5807], ["O", 0.2225, 0.9315, 0.7731], ["O", 0.9525, 0.5095, 0.5697], ["O", 0.764, 0.1975, 0.7083], ["In", 0.2276, 0.9751, 0.5012], ["O", 0.9789, 0.0267, 0.6407], ["O", 0.5964, 0.0455, 0.8597], ["Si", 0.6436, 0.5145, 0.6991], ["O", 0.9927, 0.6326, 0.8877], ["O", 0.7593, 0.7143, 0.9394], ["O", 0.9215, 0.2222, 0.9456], ["O", 0.4346, 0.8858, 0.9835], ["O", 0.3268, 0.2787, 0.9187], ["O", 0.6114, 0.6836, 0.8119], ["Si", 0.2671, 0.3816, 0.7561], ["O", 0.0484, 0.8394, 0.9418], ["In", 0.8724, 0.0002, 0.5973], ["O", 0.2951, 0.2604, 0.5632], ["In", 0.7675, 0.5075, 0.5867], ["In", 0.062, 0.2253, 0.8316], ["O", 0.0598, 0.8092, 0.5905], ["O", 0.2548, 0.5517, 0.9455], ["O", 0.6538, 0.5697, 0.9022], ["O", 0.3523, 0.8841, 0.4686], ["O", 0.4502, 0.6131, 0.8595], ["In", 0.0114, 0.197, 0.5163], ["O", 0.0513, 0.3076, 0.5591], ["O", 0.1529, 0.5291, 0.5348], ["O", 0.8329, 0.8495, 0.7334], ["Si", 0.6881, 0.5685, 0.4901], ["Si", 0.323, 0.6077, 0.5928], ["O", 0.6683, 0.1615, 0.542], ["In", 0.8719, 0.6222, 0.6651], ["O", 0.5198, 0.2674, 0.956], ["O", 0.7541, 0.8389, 0.8029], ["Si", 0.4495, 0.2479, 0.7766], ["In", 0.2004, 0.0107, 0.8257], ["O", 0.7039, 0.9635, 0.6872], ["O", 0.484, 0.99, 0.7403], ["O", 0.4257, 0.8255, 0.813], ["Si", 0.0038, 0.1343, 0.6661], ["O", 0.7518, 0.4957, 0.4569], ["Si", 0.7067, 0.753, 0.8337], ["In", 0.302, 0.1231, 0.9048], ["O", 0.6787, 0.1369, 0.4643], ["O", 0.8797, 0.1378, 0.5609], ["In", 0.8884, 0.5168, 0.7552]]}, "definitions": "The barrier for holes is the channel's valence edge less the insulator's, and that for electrons is the insulator's conduction edge less the channel's. By our own rule, the glass's valence edge passes over one filled level for every 20 anions, which in oxides usually puts it 0.2 to 0.7 eV under the highest, and with nitrogen can put it further. Its conduction edge passes over up to as many empty levels that are spread over fewer than ten atoms.", "notes_on_the_results": {"why_null": "Most of this design's stacks have no gap, so charge can cross their interfaces and pin the line-up. The mean barriers are left null, as are those of each stack with no gap."}, "run_times": ["r²SCAN and HSE06 on the channel's crystal in our DFT code (8 atoms): 64 s on 16 vCPUs (AMD EPYC).", "melt, quench and vibrations of the glass with PET-MAD, 6 runs (121 atoms): 1,505 to 3,036 s each on 4 vCPUs (AMD EPYC, Intel Xeon).", "r²SCAN relaxation of the glass in our DFT code, 6 runs (121 atoms): 483 to 802 s each on 16 vCPUs (AMD EPYC, Intel Xeon).", "levels of the glass in our DFT code, once with HSE06 and twice with dielectric-dependent PBE0, 6 runs (121 atoms): 249 to 633 s each on 16 vCPUs (AMD EPYC, Intel Xeon).", "melt and quench of the insulator on the channel with PET-MAD, 10 runs (276 atoms): 669 to 1,914 s each on 16 vCPUs (AMD EPYC, Intel Xeon).", "r²SCAN relaxation of the stack in our DFT code, 10 runs (276 atoms): 491 to 1,558 s each on 16 vCPUs (AMD EPYC, Intel Xeon)."]}